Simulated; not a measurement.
{"formula": "HfGeTe", "space_group": "P4/nmm", "property": "electron–phonon coupling and superconductivity", "method": {"name": "An attempt at harmonic phonons and their coupling to the electrons by linear response in PBEsol, with spin–orbit coupling, and then at the isotropic Eliashberg equations, with an assumed μ* of 0.13, the conventional value (arXiv:cond-mat/9604124), which we take at the phonons' root mean square energy", "program": "dft"}, "notes": ["The second relaxation has no spin–orbit coupling.", "It's in PBEsol since we don't run r²SCAN's linear response with spin–orbit coupling."], "caution": "Some of these results are doubtful; see the notes after them.", "values": {"electron_phonon_coupling_lambda": null, "superconducting_temperature_K": null}, "structure": {"origin_choice": 2, "cell": {"a": 3.731, "c": 10.238}, "sites": [["Hf", "2c", 0.25, 0.25, 0.2075], ["Ge", "2a", 0.75, 0.25, 0], ["Te", "2c", 0.25, 0.25, 0.6617]], "relaxed_in": "r²SCAN", "starting_structure": "a measured one from the Crystallography Open Database"}, "ground_state": {"method": "r²SCAN", "program": "dft", "energy_above_hull_meV_per_atom": 0, "magnetic_order": "none"}, "notes_on_the_results": {"notes": ["No value is given. PBEsol relaxes it to a rather different crystal.", "The run's numbers follow all the same. They may be far off.", "The DFT code relaxed the crystal again in PBEsol, where its volume is 12.8% smaller, its cell's proportions change by 25% and its atoms move by up to 0.43 Å. Linear response gave its harmonic phonons and their coupling to the electrons, with spin–orbit coupling, on a mesh that stands for a supercell 12 Å wide. The electrons' smearing of 0.4 eV, with which the phonons were calculated, can hide a weak charge-density wave. For the sums over the Fermi surface, the phonons and their coupling were interpolated onto a much denser mesh.", "Coupling: λ = 0.17, with 0.15 states per eV per atom at PBEsol's Fermi level. The density of states is averaged over much less than 0.1 eV, and a mean over that range differs from it. The phonons that couple have a logarithmic mean of 15.6 meV and a root mean square of 17.9 meV, so λ⟨ω²⟩ = 55 meV². That product goes inversely as the mass of the atoms that move, so it weighs light atoms most, and compares the strength of scattering only between crystals of like masses. The highest phonon is 26.6 meV.", "Phonons under 17.2 meV give half of λ. By wavevector, the 29% of the zone that couples most strongly gives half. The three lowest of the 18 branches give 18%. By the atoms that move, Hf gives 0.06, Ge gives 0.06 and Te gives 0.05.", "Transition: the isotropic Eliashberg equations give none down to 0.1 K with an assumed repulsion of μ* = 0.13, or even 0.10.", "The coupling makes the electrons 1 + λ = 1.17 times as heavy, and with that their heat capacity over the temperature is γ = 1.24 mJ/(mol K²) per formula unit. The bands alone give a plasma energy of E = 2.3 eV and a Fermi speed of v = 0.53 × 10⁶ m/s, in the mean over directions. With no isotropic transition, no gap, penetration depth or coherence length is given.", "With an eighth of the points on the mesh for the Fermi surface, λ comes out within 1%. The full mesh's density of states is within 3% of the converged one. The phonons' own mesh wasn't refined. At q = (0.5, 0, 0), q = (0.5, 0, 0.5), q = (0.5, 0.5, 0) and q = (0.5, 0.5, 0.5) in the reciprocal axes of the cell that is given, where a distortion would double the primitive cell, the phonons are merely interpolated, so an instability there could be missed.", "The remaining notes are on the crystal's structure and ground state.", "The crystal's relaxation moved far from the starting structure.", "Its volume ends 12% larger and its cell's c ends 20% longer than in the measured structure from which it began, which is beyond the usual error."], "on_the_method": {"known_error": "In our tests on 11 heavy superconductors it gave 0.4 to 3.4 times the measured transition temperatures, and typically 0.8 times. Those runs had passed the checks that this one failed."}}, "run_times": {"this_property": ["PBEsol single point, 2 runs (6 atoms): 7 s (72 k-points) and 10 s (648 k-points) on 4 vCPUs (Intel Xeon).", "PBEsol relaxation, 3 runs (6 atoms): from 15 s (648 k-points, 4 steps) to 24 s (256 k-points, 11 steps) on 4 vCPUs (Intel Xeon), summing to 57 s.", "PBEsol+SOC DFPT electron–phonon coupling with its ground state, Boltzmann resistivity and Eliashberg equations (6 atoms, 486 k-points, 18-point q-mesh, 9,216-point fine k- and q-mesh): 52 min on 60 vCPUs (Intel Xeon).", "Together these used 52 vCPU-hours."]}}